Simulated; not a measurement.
{"material": "amorphous Ge₂₆Se₇₄", "family": "selector and phase-change alloys", "design": {"base": "Se", "second": "Ge", "second_percent": 26, "third": null, "third_percent": 0, "fourth": null, "fourth_percent": 0}, "nominal_atomic_percent": {"Ge": 26.0, "Se": 74.0}, "method": "One cell of this glass, which learned potentials quenched from the melt and DFT then relaxed. One cell's values scatter about the glass's. The melts were cooled under a load, which was chosen to bring six trial glasses near their measured densities. So fast a quench leaves more disorder than a real glass has, and the composition may really crystallise or unmix. VASP then calculated the cells in r²SCAN+rVV10 at one k-point, without spin. A learned potential proposes how the ions follow a strain or a field, and directions in which it slides are pinned. That can leave one cell's modulus a fifth too high. The moduli are Voigt's averages, an upper bound. Neighbours are counted within 0.4 Å of the sum of their covalent radii but not across four-membered rings, and their means are over the atoms. The mean bond length averages each kind of bond's median. The formation energy is from the elements' crystals and molecules, with no correction. The electrons' responses are plain r²SCAN's. The spectrum is of independent electrons on a finer mesh, with the empty bands raised by HSE06's shift. Tauc's line is fitted where α is 100,000 to 400,000 per cm. The index is at 1550 nm, from that spectrum alone. The index leaves out the defects' absorption, below the Tauc gap or under 0.25 eV in r²SCAN. A nearly gapless cell's index can be a fifth from the others'.", "check_against_measurements": {"summary": "Against measurements on chalcogenide films and glasses, this method's mean error, and its root-mean-square error in a change, were: density 3% low and 4% (32 cases, and 1 with no value); Young's modulus 14% low and 20% (32 cases); index 7% high and 11% (18 cases); dielectric constant κ 4% high and 24% (8 cases, and 2 with no value); Tauc gap 22% low and 29% (27 cases). Over amorphous materials of all sorts, they were 1% high and 2% for 50 bond lengths, and 1% high and 13% for 53 coordination numbers. Between like materials the Tauc gap did no better than predicting no change. There were too few cases to judge dielectric constant κ. No formation energy or thermal conductivity was compared.", "properties": {"density": {"bar": "met", "least_change_taken_as_resolved": "10%"}, "Young's modulus": {"bar": "missed, with an error in a change of 20%, against a bar of 13% and 44% for predicting no change", "least_change_taken_as_resolved": "22%"}, "refractive index": {"bar": "missed, with an error in a change of 11%, against a bar of 3.5% and 22% for predicting no change", "least_change_taken_as_resolved": "13%"}, "mean bond length": {"bar": "missed, with an error in a change of 2.7% among films, against a bar of 2% and 22% for predicting no change", "least_change_taken_as_resolved": "4%"}, "mean coordination number": {"bar": "missed, with an error in a change of 13% (15% among films), against a bar of 10% and 69% for predicting no change", "least_change_taken_as_resolved": "17%"}}, "failed": {"Tauc gap, between like materials": "an error in a change of 29%, against a bar of 9% and 24% for predicting no change"}}, "atoms_in_the_cell": {"Ge": 26, "Se": 74}, "density_g_per_cm3": 4.149, "youngs_modulus_gpa": 12.362, "mean_coordination": 2.52, "mean_bond_length_angstrom": 2.373, "formation_energy_ev_per_atom": -0.152, "static_dielectric_constant": 7.746, "refractive_index": 2.449, "tauc_gap_ev": 1.646, "bulk_modulus_gpa": 10.811, "shear_modulus_gpa": 4.72, "electronic_dielectric_constant": 5.939, "hse06_gap_between_levels_at_gamma_ev": 1.83, "failures": [], "structure_from_the_learned_potential": {"cubic_cell_side_angstrom": 14.533, "positions_angstrom": {"Ge": [[14.095, 4.605, 2.549], [1.34, 1.619, 3.824], [12.49, 1.562, 10.566], [7.359, 6.382, 13.837], [7.719, 13.457, 5.692], [0.792, 7.025, 0.163], [1.13, 12.555, 4.21], [1.293, 13.968, 0.988], [7.266, 12.826, 14.479], [10.318, 8.461, 8.849], [1.397, 9.295, 5.89], [7.616, 2.605, 4.793], [7.712, 7.435, 6.851], [1.465, 3.381, 9.859], [6.831, 3.979, 1.795], [1.317, 8.3, 11.945], [4.307, 13.179, 13.856], [5.056, 2.814, 10.291], [10.452, 14.489, 7.91], [12.641, 0.236, 14.009], [6.635, 4.057, 7.957], [10.289, 13.202, 0.194], [11.976, 7.37, 1.781], [13.24, 9.293, 8.484], [4.248, 11.624, 5.791], [1.127, 3.214, 6.878]], "Se": [[14.446, 11.121, 5.638], [3.49, 9.674, 6.972], [4.804, 2.552, 7.936], [11.05, 0.286, 5.62], [5.896, 11.727, 12.88], [7.724, 7.312, 4.475], [3.308, 11.864, 3.636], [8.578, 3.327, 6.812], [11.279, 10.036, 7.335], [5.979, 4.123, 3.997], [5.596, 13.974, 1.161], [8.881, 6.555, 11.994], [9.834, 13.053, 4.645], [9.321, 8.933, 3.901], [8.313, 9.211, 9.868], [1.554, 5.111, 1.348], [10.897, 6.588, 13.142], [10.697, 2.035, 9.055], [8.701, 14.279, 13.316], [10.472, 8.321, 0.178], [13.784, 2.286, 2.905], [7.496, 9.679, 7.713], [3.505, 11.605, 10.532], [14.089, 5.83, 4.614], [8.873, 11.612, 1.231], [2.622, 8.32, 13.934], [4.669, 7.227, 2.065], [8.206, 13.681, 8.019], [9.983, 12.946, 10.833], [12.157, 5.049, 1.26], [12.207, 8.013, 10.199], [6.343, 0.612, 4.758], [11.414, 7.899, 4.062], [1.652, 1.473, 8.462], [13.353, 2.754, 6.651], [3.845, 13.444, 7.255], [2.816, 0.889, 2.129], [4.862, 4.014, 0.515], [5.989, 4.593, 13.074], [9.701, 6.473, 7.725], [13.58, 14.105, 9.977], [8.284, 5.836, 1.384], [2.638, 7.922, 10.005], [4.128, 7.603, 4.243], [14.027, 8.534, 1.443], [3.204, 3.852, 11.402], [5.047, 12.643, 9.093], [7.15, 3.951, 10.275], [12.227, 12.468, 13.576], [5.684, 0.963, 11.629], [6.317, 8.553, 13.819], [11.384, 1.722, 12.671], [11.372, 0.333, 1.506], [0.982, 14.52, 5.505], [5.757, 6.179, 7.37], [14.384, 6.516, 12.566], [2.502, 3.337, 4.94], [14.252, 12.827, 2.339], [0.271, 10.874, 9.387], [1.576, 5.087, 8.21], [2.367, 12.073, 0.057], [4.287, 9.38, 10.766], [13.97, 3.378, 11.107], [6.084, 9.117, 1.505], [0.19, 10.423, 11.675], [11.627, 12.789, 9.304], [8.174, 2.048, 1.49], [9.47, 2.726, 3.324], [6.563, 11.405, 5.124], [3.523, 0.284, 12.336], [12.364, 4.723, 5.719], [0.021, 7.827, 7.142], [1.828, 8.19, 3.835], [0.353, 0.889, 13.897]]}}, "structure_relaxed_by_dft": {"cubic_cell_side_angstrom": 14.572, "positions_angstrom": {"Ge": [[14.125, 4.607, 2.563], [1.287, 1.614, 3.837], [12.479, 1.646, 10.671], [7.401, 6.418, 13.894], [7.693, 13.543, 5.872], [0.828, 7.012, 0.223], [1.172, 12.582, 4.209], [1.369, 14.024, 0.989], [7.328, 13.009, 14.282], [10.401, 8.373, 8.858], [1.5, 9.327, 5.897], [7.633, 2.583, 4.801], [7.75, 7.519, 6.84], [1.416, 3.391, 9.925], [6.919, 3.919, 1.744], [1.301, 8.276, 12.022], [4.321, 13.308, 13.74], [5.001, 2.937, 10.275], [10.292, 0.066, 8.201], [12.752, 0.296, 14.034], [6.589, 4.184, 7.923], [10.346, 13.296, 14.569], [12.018, 7.349, 1.798], [13.312, 9.259, 8.495], [4.274, 11.686, 5.844], [1.116, 3.18, 6.936]], "Se": [[14.54, 11.11, 5.612], [3.569, 9.726, 7.017], [4.746, 2.687, 7.913], [11.004, 0.308, 5.927], [5.929, 11.879, 12.732], [7.778, 7.49, 4.461], [3.368, 11.897, 3.665], [8.534, 3.387, 6.829], [11.341, 9.891, 7.287], [5.991, 4.046, 3.929], [5.663, 14.177, 0.927], [8.941, 6.544, 12.049], [9.852, 13.068, 4.981], [9.442, 9.051, 3.912], [8.372, 9.097, 9.924], [1.595, 5.102, 1.413], [10.963, 6.651, 13.186], [10.616, 2.174, 9.258], [8.809, 14.46, 13.173], [10.544, 8.368, 0.209], [13.78, 2.286, 2.909], [7.596, 9.74, 7.779], [3.38, 11.68, 10.577], [14.135, 5.797, 4.648], [8.884, 11.725, 0.996], [2.631, 8.349, 14.004], [4.753, 7.236, 2.014], [7.965, 14.081, 8.188], [10.068, 11.721, 10.597], [12.209, 5.037, 1.224], [12.328, 7.88, 10.158], [6.372, 0.577, 4.747], [11.482, 7.916, 4.082], [1.656, 1.461, 8.552], [13.394, 2.683, 6.659], [3.82, 13.512, 7.288], [2.857, 0.861, 2.228], [4.914, 3.968, 0.504], [5.929, 4.71, 13.098], [9.676, 6.425, 7.706], [13.504, 14.219, 10.091], [8.331, 5.822, 1.382], [2.653, 7.902, 10.099], [4.075, 7.301, 4.19], [14.085, 8.504, 1.519], [3.154, 3.907, 11.45], [4.964, 12.688, 9.166], [7.068, 4.134, 10.251], [12.27, 12.641, 13.331], [5.624, 0.996, 11.482], [6.405, 8.613, 13.903], [11.464, 1.875, 12.83], [11.463, 0.226, 1.479], [0.873, 14.538, 5.499], [5.742, 6.298, 7.266], [14.429, 6.479, 12.692], [2.468, 3.313, 4.984], [14.367, 12.826, 2.299], [0.228, 10.864, 9.485], [1.51, 5.081, 8.244], [2.444, 12.158, 0.004], [4.174, 9.48, 10.931], [13.983, 3.437, 11.193], [6.258, 9.115, 1.574], [0.063, 10.344, 11.742], [11.543, 12.751, 9.29], [8.353, 2.027, 1.478], [9.534, 2.723, 3.384], [6.609, 11.46, 5.296], [3.466, 0.373, 12.245], [12.422, 4.69, 5.785], [0.14, 7.866, 7.17], [1.86, 8.139, 3.865], [0.434, 0.953, 13.974]]}}, "run_times": ["melt and quench on a learned NEP in LAMMPS, and an anneal on PET-MAD-S 1.6, 6 runs (100 atoms): 993 to 1,116 s each on 4 vCPUs (AMD EPYC).", "r²SCAN+rVV10 relaxation in VASP, 6 runs (100 atoms): 371 to 2,393 s each on 16 vCPUs (AMD EPYC, Intel Xeon).", "r²SCAN response to a field in VASP, 4 runs (100 atoms): 1,391 to 3,781 s each on 16 vCPUs (AMD EPYC, Intel Xeon).", "r²SCAN+rVV10 force constants in VASP, 4 runs (100 atoms): 448 to 1,057 s each on 16 vCPUs (AMD EPYC, Intel Xeon).", "r²SCAN+rVV10 elastic constants in VASP, 6 runs (100 atoms): 624 to 1,967 s each on 16 vCPUs (AMD EPYC, Intel Xeon).", "HSE06 levels in VASP, 4 runs (100 atoms): 123 to 212 s each on 16 vCPUs (AMD EPYC, Intel Xeon).", "r²SCAN optical spectrum in VASP, 4 runs (100 atoms): 357 to 948 s each on 16 vCPUs (AMD EPYC, Intel Xeon)."]}